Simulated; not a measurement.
{"formula": "TlYS2", "space_group": "R-3m", "property": "electric field gradients and quadrupole couplings", "method": {"name": "r²SCAN+rVV10", "program": "dft", "known_error": "In our tests on 74 crystals, 83 quadrupole couplings of various elements lay typically 10% from the measured ones, and within 25% four times in five, though small ones can be far off."}, "notes": ["The gradients are for atoms at rest. Vzz is the tensor's principal value of largest size. A coupling is the size of eQVzz/h, for the isotope's tabulated quadrupole moment Q (Stone, IAEA, INDC(NDS)-0833, 2021).", "Spin–orbit coupling is left out, which can move the gradients at and beside Tl. In our tests it moved some heavy elements' by next to nothing, and Bi's in Bi₂Se₃ by over half.", "We haven't compared a gradient at Tl with measurement, so the known error doesn't cover it.", "The remaining notes are on the crystal's structure and ground state.", "The gap in r²SCAN+rVV10 is typically 20 to 30% too narrow, by our tests.", "With spin–orbit coupling a gap in r²SCAN+rVV10 is usually too narrow, so it needn't be nearer the real one than the gap without."], "structure": {"cell": {"a": 3.994, "c": 22.37}, "sites": [["Tl", "3a", 0, 0, 0], ["Y", "3b", 0, 0, 0.5], ["S", "6c", 0, 0, 0.2334]], "relaxed_in": "r²SCAN+rVV10", "starting_structure": "a calculated one from the Materials Project"}, "values": {"sites": {"Tl": {"Vzz_1e21_V_per_m2": -7.58, "asymmetry": 0.0}, "Y": {"Vzz_1e21_V_per_m2": 1.69, "asymmetry": 0.0}, "S": {"Vzz_1e21_V_per_m2": 1.08, "asymmetry": 0.0, "Vzz_axis": "along c", "isotope": "33S", "quadrupole_coupling_size_MHz": 1.82, "highest_NQR_line_MHz": 0.908}}}, "ground_state": {"method": "r²SCAN+rVV10", "program": "dft", "energy_above_hull_meV_per_atom": 0, "magnetic_order": "none"}, "notes_on_the_results": {"notes": ["By Löwdin's projections, S's p orbital along the axis of Vzz holds 1.57 electrons, and the two across it 1.61 each on average. These counts move charge from anions to cations, so they compare only between sites with like neighbours, and to about 0.03 electron. In our tests an imbalance of under 0.2 electron followed the gradient poorly.", "The remaining notes are on the crystal's structure and ground state.", "An estimate puts this formula's other structure higher. It rests on a stored DFT result in the DFT code's r²SCAN, shifted by a fit to the scale of the DFT code's r²SCAN+rVV10. Only the shift depends on a structure that a learned potential relaxed."]}, "run_times": {"this_property": ["r²SCAN+rVV10 single point with electric field gradients (4 atoms, 400 k-points): 6 s on 4 vCPUs (AMD EPYC).", "r²SCAN+rVV10 single point (4 atoms, 400 k-points): 7 s on 4 vCPUs (AMD EPYC).", "Together these used 52 vCPU-seconds."]}}